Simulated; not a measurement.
{"formula": "Ca4Fe3CrO10", "space_group": "P2_1/c", "property": "effective masses", "method": {"name": "r²SCAN+U without spin–orbit coupling or phonons, as the bare bands' conductivity masses, averaged over each edge's carriers at 300 K", "program": "The DFT code and BoltzTraP2 26.3.1"}, "notes": ["A carrier's mass is the harmonic mean over directions.", "The distance to the next band is the least at one k-point, among the states within 0.1 eV of the edge.", "The moments are held in their order, which a real crystal may have lost at 300 K. Another order, even of nearly the same energy, can halve or double a heavy mass.", "Values are capped at 50 mₑ. A heavier mass is only rough, and the interpolation's noise can make it far too light.", "These masses can depend strongly on the U, and with the same U two codes differed by a quarter in one of our tests. Real carriers in such a crystal may hop as small polarons, which are left out.", "Coordinates of k are in the reciprocal axes of the conventional cell.", "The remaining notes are on the crystal's structure and ground state.", "In our tests on oxides, the gap in r²SCAN with a U missed measured ones by 0.5 eV on average, and was about as often too wide as too narrow.", "r²SCAN+U can choose the wrong magnetic order, or give one to a crystal that really has none."], "caution": "Some of these results are doubtful; see the notes after them.", "structure": {"cell": {"a": 5.587, "b": 5.425, "c": 15.642, "beta": 110.85}, "sites": [["Ca", "4e", 0.0845, 0.0262, 0.6076], ["Ca", "4e", 0.3711, 0.0256, 0.8927], ["Fe", "2a", 0, 0, 0], ["Fe", "4e", 0.3164, 0.5547, 0.7516], ["Cr", "2d", 0.5, 0, 0.5], ["O", "4e", 0.0641, 0.0298, 0.1423], ["O", "4e", 0.2497, 0.7299, 0.0179], ["O", "4e", 0.2874, 0.2319, 0.0178], ["O", "4e", 0.2917, 0.0253, 0.3637], ["O", "4e", 0.3762, 0.5977, 0.2499]], "relaxed_in": "r²SCAN+U (U = 2.5 eV on Fe and 1 eV on Cr)", "starting_structure": "a calculated one from the Materials Project"}, "values": {"electron_mass_mₑ": 20, "electron_masses_by_direction_mₑ": {"along b": 11, "along a": 18, "normal to the ab plane": "over 50"}, "electron_density_of_states_mass_mₑ": 8.9, "effective_density_of_conduction_states_at_300_K_per_cm3": 6.7e+20, "conduction_bottom_at": "zone-boundary point k = (0.5, 0.5, 0)", "distance_to_the_next_conduction_band_of_its_spin_eV": 0.02, "hole_mass_mₑ": 3.7, "hole_masses_by_direction_mₑ": {"along b": 2.4, "along a": 2.5, "normal to the ab plane": "over 50"}, "hole_density_of_states_mass_mₑ": 3.8, "effective_density_of_valence_states_at_300_K_per_cm3": 1.9e+20, "valence_top_at": "zone-boundary point k = (0.5, 0.5, 0)", "distance_to_the_next_valence_band_of_its_spin_eV": 0.4}, "ground_state": {"method": "r²SCAN+U", "program": "dft", "energy_above_hull_meV_per_atom": 9, "magnetic_order": "antiferromagnetic"}, "notes_on_the_results": {"notes": ["Electrons, whose edge lies at the zone-boundary point k = (0.5, 0.5, 0): 10.9 mₑ along b, 17.5 along a and 230 normal to the ab plane, with a harmonic mean of 19.6. Their density-of-states mass, with all bands and valleys, is 8.93 mₑ. At the edge's own wavevector, the next band of its spin lies 0.13 eV higher. Among the states within 0.1 eV of the edge, that vertical distance falls to about 0.02 eV.", "Holes, whose edge lies at the zone-boundary point k = (0.5, 0.5, 0): 2.41 mₑ along b, 2.55 along a and over 100000 normal to the ab plane, with a harmonic mean of 3.72. Their density-of-states mass, with all bands and valleys, is 3.80 mₑ. At the edge's own wavevector, the next band of its spin lies 0.55 eV lower. Among the states within 0.1 eV of the edge, that vertical distance falls to about 0.40 eV.", "The gap of these bands, 1.79 eV, is well under HSE06's, 3.04, but HSE06 can overstate the gaps of such compounds, so either may be the nearer."], "on_the_method": {"known_error": "We have no test on magnets or on bands as narrow as its electrons' and holes', whose masses depend strongly on the functional and the U, and whose real carriers often hop as small polarons."}}, "run_times": {"this_property": ["r²SCAN+U single point with band energies, 6 runs (36 atoms, 100 k-points, spin-polarised): from 69 s (bands at 28 k-points) to 4.3 min (bands at 320 k-points) on 16 vCPUs (AMD EPYC), summing to 16 min.", "BoltzTraP2, band interpolation and Boltzmann transport (36 atoms, 24 bands, 332 irreducible k-points): 8 s on 4 vCPUs (Intel Xeon).", "Together these used 4.2 vCPU-hours."]}}